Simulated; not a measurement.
{"formula": "MgScCrS4", "space_group": "Imma", "property": "orbital make-up of the electronic states", "method": {"name": "r²SCAN, with Löwdin's projections of the states", "program": "our DFT code", "known_error": "In our tests on 61 crystals, our DFT code and VASP agreed within 0.05 eV on a centre and 1 point on a share nine times in ten, but another choice of orbitals often changes a share by 10 to 60% of itself, and typically moves a centre by 0.1 eV, or by 0.3 for an early metal's d and 0.7 for a metal's p."}, "notes": ["Our DFT code projects the states on free atoms' orbitals, made orthogonal by Löwdin's method, and our own script averages over energy, so counts and shares are approximate.", "A shell's centre is the mean energy of the middle 80% of its filled states, over all its element's atoms, and its marks are the means around their 10% and 90% points. Its count includes its share of the bonds, so a formally empty shell has one too.", "Energies are from the valence-band top, and states are counted down to −17 eV. A shell may have gaps between its marks, so its centre is a mean and needn't be a level. Weight in a distant band can pull a mark far out, and the centre too.", "The shares of the highest filled and the lowest empty state are means over any states that are degenerate with them. Those within 0.3 eV can differ, since a flatter band nearby can outweigh that state.", "The rest of the states lies in shells that aren't named, such as most elements' outer s, or in no orbital, as between the atoms. Most metals' empty p shells aren't projected on, so their neighbours' counts and shares take in part of that weight.", "The d shell of Sc is wide enough to take in part of the neighbours' states, so its weight in the filled states can be too high.", "The remaining notes are on the crystal's structure and ground state.", "r²SCAN can choose the wrong magnetic order, or give one to a crystal that really has none."], "caution": "The crystal's structure or ground state is in some doubt; see the notes after the results.", "values": {"filled_shells": {"Sc 3d": {"electrons_per_atom": 1.6, "centre_eV": null, "lower_mark_eV": null, "upper_mark_eV": -1.1}, "Cr 3d": {"electrons_per_atom": 4.6, "centre_eV": -1.84, "lower_mark_eV": -4.5, "upper_mark_eV": -0.5}, "S 3p": {"electrons_per_atom": 4.9, "centre_eV": -2.3, "lower_mark_eV": -4.0, "upper_mark_eV": -0.7}}, "shares_within_0.3_eV_of_the_valence_band_top_percent": {"S 3p": 77, "Cr 3d": 19, "Sc 3d": 1, "the rest": 2}, "shares_within_0.3_eV_of_the_conduction_band_bottom_percent": {"Cr 3d": 55, "S 3p": 24, "Sc 3d": 9, "the rest": 13}, "shares_of_the_highest_filled_state_percent": {"S 3p": 72, "Cr 3d": 26, "the rest": 2}, "shares_of_the_lowest_empty_state_percent": {"Cr 3d": 58, "S 3p": 22, "Sc 3d": 5, "the rest": 15}}, "structure": {"cell": {"a": 7.35, "b": 7.394, "c": 10.421}, "sites": [["Mg", "4e", 0, 0.25, 0.6237], ["Sc", "4a", 0, 0, 0], ["Cr", "4c", 0.25, 0.25, 0.25], ["S", "8h", 0, 0.0287, 0.247], ["S", "8i", 0.2386, 0.25, 0.0162]], "relaxed_in": "r²SCAN", "starting_structure": "a calculated one from the Materials Project"}, "ground_state": {"method": "r²SCAN", "program": "our DFT code", "energy_above_hull_meV_per_atom": 27, "magnetic_order": "antiferromagnetic"}, "notes_on_the_results": {"notes": ["Part of Sc 3d lies far down, among the s bands, which pull its lower mark down to −9.7 eV, and can pull its centre too, which comes out at −2.81 eV, so neither is given as a value.", "The remaining notes are on the crystal's structure and ground state.", "Without a U, the gap in r²SCAN of a compound with moments on an open d shell can be several times too narrow."]}, "run_times": {"this_property": ["Our DFT code, r²SCAN single point with density of states (28 atoms, 48 k-points, 384-point k-mesh for the density of states, spin-polarised): 3.7 min on 16 vCPUs (Intel Xeon)."]}}